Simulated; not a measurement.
{"formula": "Ta2Nb3W3", "space_group": "Immm", "property": "optical response and colour of a metal", "method": {"name": "r²SCAN", "program": "dft", "known_error": "In our tests on 21 metals, its reflectance near 633 nm missed the measured one by 4 percentage points in the median, but by 19 to 28 in copper, TiN and AuAl₂, and in an earlier test by 38 in VN."}, "notes": ["The spectrum is that of independent particles, without local fields or spin–orbit coupling. The free electrons' damping isn't calculated, but taken as 0.1 eV. The transitions between bands are smeared by 0.1 eV, and their lifetimes, which would smooth peaks and dips, are left out.", "A reflectance is a flat surface's at normal incidence, and the colour is that of its mirror reflection in daylight. They and ε are means over polarisations. The film is free-standing and has that mean ε, and the sunlight is AM1.5G. The sphere is far smaller than the wavelength, and a value for a range is a mean over photon energy.", "The lowest plasmon is taken as the first energy at which ε₁ rises through zero with an ε₂ under 2, or under 5 if that zero is sharp. The strongest peak of energy loss can lie far higher. Over 8 eV ε₁ often grazes zero, so the plasmon can be many eV wide, and another zero could have counted. Its energy hasn't been tested against measurement."], "structure": {"cell": {"a": 3.25, "b": 4.654, "c": 18.121}, "sites": [["Ta", "4i", 0, 0, 0.2467], ["Nb", "2a", 0, 0, 0], ["Nb", "4j", 0.5, 0, 0.3776], ["W", "2c", 0.5, 0.5, 0], ["W", "4j", 0.5, 0, 0.1251]], "relaxed_in": "r²SCAN", "starting_structure": "a calculated one from the Alexandria database"}, "values": {"unscreened_plasma_energy_of_free_electrons_eV": 6.91, "least_unscreened_plasma_energy_over_polarisations_eV": 6.15, "polarisation_of_plasmon_and_onset": "along a", "lowest_plasmon_eV": 14.39, "interband_onset_eV": null, "reflectance_percent": {"450 nm": 53, "550 nm": 55, "633 nm": 57, "650 nm": 58}, "permittivity_at_633_nm": {"ε1": -2.5, "ε2": 22}, "interband_ε2": {"0.5 eV": 95, "0.75 eV": 38, "1 eV": 20, "1.25 eV": 21, "1.5 eV": 21, "2 eV": 22, "3 eV": 19, "5 eV": 22}, "plasmonic_quality_−ε1/ε2_at_633_nm": 0.11, "colour_CIELAB": {"L*": 79, "a*": 1, "b*": 2, "C*": 2}, "sunlight_absorbed_by_an_opaque_piece_percent": 34, "daylight_through_a_10_nm_film_percent": 21, "width_of_hyperbolic_range_eV": 0.0, "absorption_of_a_small_sphere_in_water_um2_per_um3": {"400 to 700 nm": 12, "700 to 1350 nm": 4.7}, "mean_interband_ε2_from_800_to_2500_nm": 32}, "ground_state": {"method": "r²SCAN", "program": "dft", "energy_above_hull_meV_per_atom": 42, "magnetic_order": "none"}, "notes_on_the_results": {"notes": ["The free electrons' plasma energy is 6.91 eV (7.6 along a, 6.9 along b and 6.2 along c). The plasmon is given for light polarised along a, where the crystal conducts best. That polarisation's ε₁ first rises through zero at 2.37 eV, but with an ε₂ of 20 that is too damped to count as a plasmon. The lowest zero that is sharp, or has little loss, is the plasmon at 14.39 eV.", "Up to 8 eV, the mean ε₂ of the transitions between bands has a local peak of 22 at 5.0 eV. For light polarised along a, the ε₂ of the transitions between bands is already over 1 at 0.3 eV, the lowest energy that is looked at, so no onset is given. A clear window, in which it stays under 1 just above the plasmon, is looked for only where the plasmon lies under 5 eV.", "At 633 nm, depending on the polarisation, it reflects 58% along a, 55% along b and 59% along c, a contrast of 4 points.", "The absorption of a small sphere of it in water has no strong, clear peak between 0.5 and 5 eV. The sphere's plasmon needs ε₁ near −3.5 and a small ε₂.", "From 2.37 eV to 3.09 eV, ε₁ is negative for one polarisation and positive for another, and that is the widest of several such stretches. But to count as hyperbolic it has to be larger in size than ε₂ in both, and no such range is 0.05 eV wide. Within that stretch it comes nearest at 2.94 eV, where ε is −0.44 + 20i along a, 0.88 + 19i along b and −1.1 + 21i along c."]}, "run_times": {"this_property": ["r²SCAN single point with independent-particle optics (8 atoms, 480 k-points, 240-point k-mesh for the optics, 137 bands, k·p interpolation between the k-points): 2.7 min on 4 vCPUs (AMD EPYC)."]}}